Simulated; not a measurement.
{"formula": "Ba2MoO3F4", "space_group": "Cc", "property": "Pockels effect", "method": {"name": "r²SCAN perturbation theory for χ⁽²⁾, the Raman tensors, the Born charges and the vibrations at Γ, in a clamped cell at 0 K and at low optical frequency", "program": "The DFT code, with our own scripts for combining those by Veithen, Gonze and Ghosez's formula", "known_error": "In our tests on ten bulk crystals with gaps over 1.5 eV in r²SCAN, a main entry was typically 16% from the measured one and 0.6 to 1.3 times it, but three or four times off against films of AlN and GaN, and other entries were rougher."}, "notes": ["r is in Voigt's notation, with x along a, y along b and z normal to both. Symmetry gives the entries that aren't listed, and all change sign in the inverted crystal.", "Each largest value is over all polarisations of the light and directions of the field. The field's sense, which isn't given, is the one that makes r positive, and its parts' signs follow that.", "A field E changes the refractive index n by −n³rE/2.", "The electrons' and the ions' parts are given for the six largest entries only.", "The remaining notes are on the crystal's structure and ground state.", "In a wide-gap oxide of Ti, V, Nb, Ta, Mo or W, the gap in r²SCAN is typically 0 to 15% below the measured edge of absorption, by our tests."], "structure": {"cell": {"a": 11.421, "b": 9.428, "c": 7.198, "beta": 126.12}, "sites": [["Ba", "4a", 0, 0.1163, 0], ["Ba", "4a", 0.2072, 0.3214, 0.6803], ["Mo", "4a", 0.3839, 0.0343, 0.5581], ["O", "4a", 0.0587, 0.4085, 0.1787], ["O", "4a", 0.2834, 0.1823, 0.394], ["O", "4a", 0.3688, 0.061, 0.795], ["F", "4a", 0.0011, 0.1519, 0.3771], ["F", "4a", 0.1858, 0.0817, 0.8896], ["F", "4a", 0.3176, 0.464, 0.059], ["F", "4a", 0.4613, 0.1675, 0.1899]], "relaxed_in": "r²SCAN", "starting_structure": "a calculated one from the Materials Project"}, "values": {"largest_r_pm_per_V": 22.9, "largest_n3r_pm_per_V": 149, "largest_n3r_over_the_permittivity_along_the_field_pm_per_V": 7.84, "of_the_largest_r": {"light_polarised": "at θ = 31° from z and φ = 180° from x", "field": "at θ = 41° from z and φ = 180° from x", "electrons_part_pm_per_V": 2.28, "ions_part_pm_per_V": 20.6, "clamped_permittivity_along_the_field": 19.0, "vibrations_that_give_most": [{"frequency_cm-1": 205, "part_pm_per_V": 4.75, "kinetic_energy": "75% on F and 16% on O"}, {"frequency_cm-1": 186, "part_pm_per_V": 4.17, "kinetic_energy": "51% on O and 41% on F"}, {"frequency_cm-1": 642, "part_pm_per_V": 3.86, "kinetic_energy": "93% on O"}]}, "r_pm_per_V": {"r33": 13.4, "r31": -10.3, "r51": 7.34, "r53": -6.93, "r23": 4.87, "r21": -4.55, "r13": 4.51, "r11": -3.97, "r42": 1.97, "r62": -0.57}, "electrons_parts_pm_per_V": {"r33": 1.69, "r31": -0.95, "r51": 0.38, "r53": -0.87, "r23": 0.61, "r21": -0.31}, "ions_parts_pm_per_V": {"r33": 11.7, "r31": -9.34, "r51": 6.95, "r53": -6.05, "r23": 4.27, "r21": -4.25}, "refractive_indices_for_light_polarised": {"along b": 1.691, "at θ = 51° from z and φ = 0° from x": 1.711, "at θ = 39° from z and φ = 180° from x": 1.871}}, "ground_state": {"method": "r²SCAN", "program": "dft", "energy_above_hull_meV_per_atom": 0, "magnetic_order": "none"}, "notes_on_the_results": {"notes": ["The electrons' response keeps r²SCAN's own gap, which is about 3.7 eV on its k-mesh, though a mesh can miss the band edges. The cell is clamped, as above its acoustic resonances, so the part that a piezoelectric strain adds is left out.", "The product n³r is largest for about the same light and field as r.", "The ratio of n³r to the clamped permittivity along the field is largest for about the same light and field as r."]}, "run_times": {"this_property": ["r²SCAN DFPT Raman tensors and χ⁽²⁾ with their ground state (20 atoms, 3×3×3 k-mesh, 4×4×4 k-mesh for the density and further k-points of its own for the field's response): 91 s on 16 vCPUs (AMD EPYC).", "r²SCAN DFPT Γ-point phonons, permittivity and Born charges with their ground state (20 atoms, 32 k-points, further k-points of its own for the field's response): 86 s on 16 vCPUs (Intel Xeon).", "Together these used 47 vCPU-minutes."]}}